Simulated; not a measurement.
{"formula": "Sc3Zr3MnTe2", "space_group": "P-62m", "property": "orbital make-up of the electronic states", "method": {"name": "r²SCAN, with Löwdin's projections of the states", "program": "our DFT code", "known_error": "In our tests on 61 crystals, our DFT code and VASP agreed within 0.05 eV on a centre and 1 point on a share nine times in ten, but another choice of orbitals often changes a share by 10 to 60% of itself, and typically moves a centre by 0.1 eV, or by 0.3 for an early metal's d and 0.7 for a metal's p."}, "notes": ["Our DFT code projects the states on free atoms' orbitals, made orthogonal by Löwdin's method, and our own script averages over energy, so counts and shares are approximate.", "A shell's centre is the mean energy of the middle 80% of its filled states, over all its element's atoms, and its marks are the means around their 10% and 90% points. Its count includes its share of the bonds, so a formally empty shell has one too.", "Energies are from the Fermi level, and states are counted down to −12 eV, or −17 for Sc 3d, Zr 4d, Te 5s and Te 5p. A shell may have gaps between its marks, so its centre is a mean and needn't be a level. Weight in a distant band can pull a mark far out, and the centre too.", "Densities of states are of both spins, and are converged to about 5%, except beside narrow peaks and in dips. Those at the Fermi level are averaged over about 0.1 eV, so beside a steep edge they take in its tail.", "The rest of the states lies in shells that aren't named, such as most elements' outer s, or in no orbital, as between the atoms. Most metals' empty p shells aren't projected on, so their neighbours' counts and shares take in part of that weight.", "The d shell of Sc is wide enough to take in part of the neighbours' states, so its weight in the filled states and at the Fermi level can be too high.", "These states are calculated without spin–orbit coupling, which would split Te 5p.", "The remaining notes are on the crystal's structure and ground state.", "r²SCAN can give a metal moments that are too large, or that the real one lacks, and can choose the wrong order."], "values": {"filled_shells": {"Sc 3d": {"electrons_per_atom": 1.9, "centre_eV": -1.57, "lower_mark_eV": -5.3, "upper_mark_eV": -0.2}, "Zr 4d": {"electrons_per_atom": 3.3, "centre_eV": -1.58, "lower_mark_eV": -4.2, "upper_mark_eV": -0.3}, "Mn 3d": {"electrons_per_atom": 5.7, "centre_eV": -2.52, "lower_mark_eV": -3.1, "upper_mark_eV": -0.9}, "Te 5s": {"electrons_per_atom": 1.7, "centre_eV": -12.87, "lower_mark_eV": -13.2, "upper_mark_eV": -11.3}, "Te 5p": {"electrons_per_atom": 4.5, "centre_eV": -4.72, "lower_mark_eV": -5.9, "upper_mark_eV": -2.7}}, "states_at_the_fermi_level_per_eV_per_atom": 0.63, "mean_states_per_eV_per_atom_in_ranges_from_the_fermi_level": {"−1.5 to 0 eV": 0.95, "−0.3 to 0 eV": 0.71, "0 to 0.3 eV": 0.8, "0 to 1.5 eV": 0.93}, "shares_at_the_fermi_level_percent": {"Zr 4d": 41, "Sc 3d": 40, "Mn 3d": 7, "Te 5p": 2, "the rest": 10}, "states_at_the_fermi_level_per_eV_per_atom_of_its_element": {"Sc 3d": 0.77, "Zr 4d": 0.77, "Mn 3d": 0.42, "Te 5s": 0.003, "Te 5p": 0.045}}, "structure": {"cell": {"a": 7.732, "c": 3.878}, "sites": [["Sc", "3f", 0.3966, 0, 0], ["Zr", "3g", 0.7645, 0, 0.5], ["Mn", "1a", 0, 0, 0], ["Te", "2d", "1/3", "2/3", 0.5]], "relaxed_in": "r²SCAN", "starting_structure": "a calculated one from the Open Quantum Materials Database"}, "ground_state": {"method": "r²SCAN", "program": "our DFT code", "energy_above_hull_meV_per_atom": 19, "magnetic_order": "ferromagnetic"}, "notes_on_the_results": {"notes": ["Within 1.5 eV of the Fermi level the density of states, per eV and atom and averaged over about 0.1 eV, is highest (1.30) at +0.80 eV. Within 1.5 eV of the Fermi level it is lowest (0.63) at the Fermi level."]}, "run_times": {"this_property": ["Our DFT code, r²SCAN single point with density of states (9 atoms, 324 k-points, 1,700-point k-mesh for the density of states, spin-polarised): 59 s on 16 vCPUs (AMD EPYC)."]}}